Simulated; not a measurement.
{"series": "Selective deposition: benzotriazole on each surface", "what_changes": "the surface", "about": "These values are gathered from the members' own records, and the series may have further members that aren't given here. A pair of members is compared in the methods that have both. The methods disagree on it if two put it in opposite orders, each by more than any stated margin, and it's otherwise too close to tell if one is within that margin. Signs are counted likewise. A percentage is null where the mean size is within the margin. Agreement between methods doesn't show that they're right.", "quantities": [{"quantity": "the whole molecule's adsorption energy, in eV", "methods_and_checks": ["Plane-wave PAW DFT on slabs in the DFT code. Learned potentials proposed the structures, r²SCAN+rVV10 converged them, and any other method is a single point on those. Energies have no zero-point terms. The fastest of the searched reactions is taken for each member, by transition-state theory at 250 °C and 10 Pa, so its sort can change along the series. No rate can exceed the gas's collisions with a site. A star marks what is bound to the surface, and an amorphous face is one small patch, whose sites may not be typical. A product can fall back until its by-product leaves, or until a further step uses it up, which is assumed to take a second. An H atom that splits off an arriving molecule on a metal is assumed not to return. This method's transition states missed our check against measurements: r²SCAN+rVV10 put 18 of 19, mostly of small molecules on silicon and metals, lower against the gas than experiments do, and was off by 0.38 eV on average (76% of their mean size, or 3.7 decades in a rate at 250 °C), and rev-vdW-DF2 by 0.30 eV (59%). A second check judged r²SCAN+rVV10's mean errors by pass marks that we fixed beforehand. Its measurements are mostly of small molecules, and its desorptions mostly of weakly bound ones, near 200 K. The 55 free-energy barriers to desorption from metals were 22% off, mostly too high, which passes, but is no better than guessing one value for all (rev-vdW-DF2 was 30% off, mostly too low, and misses). Without Au and Ag r²SCAN+rVV10's error is 32%, which would miss. The 31 on bare oxides and graphite were 18% off, which passes (rev-vdW-DF2 was 29% off, and misses). The 20 prefactors of desorption were 1.5 decades off, mostly too high, which only just passes, but is no better than guessing one value for all. The 16 free-energy barriers to a first reaction on metals were 26% off, mostly too low, which misses (rev-vdW-DF2 was 26% off, mostly too low, and misses). The 14 free-energy barriers to a layer's decomposition on metals were 51% off, mostly too high, which misses, and is no better than guessing one value for all (rev-vdW-DF2 was 50% off, and misses). The worst was four times too high, in a perfect layer that left its fragments no free site, and 3 more layers gave no value. The 10 chances that a precursor reacts at a collision were 4.2 decades off, too high in 8, which misses, and is no better than guessing one value for all (rev-vdW-DF2 was 4.0 decades off, too high in 8, and misses). About half of those references are our estimates from the dose that saturates a face, whereas the calculation is for its best site. The 12 chances that H₂ or CH₄ reacts at a collision with a metal were 1.6 decades off, too high in 12, which passes (rev-vdW-DF2 was 1.0 decades off, too high in 10, and passes). The 43 full layers' densities were 27% off, which misses. On metals the outcome was right for 42 of 43 molecules that react on heating, and 18 of 27 that leave whole, which misses. Another 5 of its slowest cases hadn't ended. No rate was checked for a precursor of Mo, Ru or Hf, on a native oxide, or for any precursor on a layer. These are calculated steps on ideal slabs, and no forecast of whether or where a film grows, even where the methods agree. A rule that we built on such steps called 22 of 50 published cases of selective deposition rightly (44%), where always saying “no selectivity” gets 25."], "members": [{"member": "amorphous HfO₂ with 6.7 OH per nm²", "r²SCAN+rVV10": -1.6, "rev-vdW-DF2": -1.4, "optB88-vdW": -1.62, "HSE06-D3(BJ)": -1.71, "ωB97M-V": -1.63}, {"member": "amorphous SiO₂ with 4.1 OH per nm²", "r²SCAN+rVV10": -1.44, "rev-vdW-DF2": -1.39, "optB88-vdW": -1.66, "HSE06-D3(BJ)": -1.55, "ωB97M-V": -1.43}, {"member": "amorphous Si₃N₄ with 4.3 NH₂ and 4.3 NH per nm²", "r²SCAN+rVV10": -1.09, "rev-vdW-DF2": -1.03, "optB88-vdW": -1.2, "HSE06-D3(BJ)": -1.16, "ωB97M-V": -1.14}, {"member": "bare Cu(111)", "r²SCAN+rVV10": -1.11, "rev-vdW-DF2": -0.79, "optB88-vdW": -0.88}, {"member": "bare Mo(110)", "r²SCAN+rVV10": -4.09, "rev-vdW-DF2": -3.72, "optB88-vdW": -3.49}, {"member": "bare Ru(0001)", "r²SCAN+rVV10": -3.14, "rev-vdW-DF2": -2.73, "optB88-vdW": -2.46}, {"member": "bare TiN(100)", "r²SCAN+rVV10": -1.65, "rev-vdW-DF2": -1.3, "optB88-vdW": -1.53}, {"member": "bare W(110)", "r²SCAN+rVV10": -4.29, "rev-vdW-DF2": -3.74, "optB88-vdW": -3.42}, {"member": "methylated amorphous SiO₂ (a model of SiOCH), with 2.8 Si–CH₃ and 1.4 OH per nm²", "r²SCAN+rVV10": -0.94, "rev-vdW-DF2": -0.9, "optB88-vdW": -1.05, "HSE06-D3(BJ)": -1.02, "ωB97M-V": -0.94}]}, {"quantity": "the energy of the fastest reaction's top, from the reactants, in eV", "methods_and_checks": ["Plane-wave PAW DFT on slabs in the DFT code. Learned potentials proposed the structures, r²SCAN+rVV10 converged them, and any other method is a single point on those. Energies have no zero-point terms. The fastest of the searched reactions is taken for each member, by transition-state theory at 250 °C and 10 Pa, so its sort can change along the series. No rate can exceed the gas's collisions with a site. A star marks what is bound to the surface, and an amorphous face is one small patch, whose sites may not be typical. A product can fall back until its by-product leaves, or until a further step uses it up, which is assumed to take a second. An H atom that splits off an arriving molecule on a metal is assumed not to return. This method's transition states missed our check against measurements: r²SCAN+rVV10 put 18 of 19, mostly of small molecules on silicon and metals, lower against the gas than experiments do, and was off by 0.38 eV on average (76% of their mean size, or 3.7 decades in a rate at 250 °C), and rev-vdW-DF2 by 0.30 eV (59%). A second check judged r²SCAN+rVV10's mean errors by pass marks that we fixed beforehand. Its measurements are mostly of small molecules, and its desorptions mostly of weakly bound ones, near 200 K. The 55 free-energy barriers to desorption from metals were 22% off, mostly too high, which passes, but is no better than guessing one value for all (rev-vdW-DF2 was 30% off, mostly too low, and misses). Without Au and Ag r²SCAN+rVV10's error is 32%, which would miss. The 31 on bare oxides and graphite were 18% off, which passes (rev-vdW-DF2 was 29% off, and misses). The 20 prefactors of desorption were 1.5 decades off, mostly too high, which only just passes, but is no better than guessing one value for all. The 16 free-energy barriers to a first reaction on metals were 26% off, mostly too low, which misses (rev-vdW-DF2 was 26% off, mostly too low, and misses). The 14 free-energy barriers to a layer's decomposition on metals were 51% off, mostly too high, which misses, and is no better than guessing one value for all (rev-vdW-DF2 was 50% off, and misses). The worst was four times too high, in a perfect layer that left its fragments no free site, and 3 more layers gave no value. The 10 chances that a precursor reacts at a collision were 4.2 decades off, too high in 8, which misses, and is no better than guessing one value for all (rev-vdW-DF2 was 4.0 decades off, too high in 8, and misses). About half of those references are our estimates from the dose that saturates a face, whereas the calculation is for its best site. The 12 chances that H₂ or CH₄ reacts at a collision with a metal were 1.6 decades off, too high in 12, which passes (rev-vdW-DF2 was 1.0 decades off, too high in 10, and passes). The 43 full layers' densities were 27% off, which misses. On metals the outcome was right for 42 of 43 molecules that react on heating, and 18 of 27 that leave whole, which misses. Another 5 of its slowest cases hadn't ended. No rate was checked for a precursor of Mo, Ru or Hf, on a native oxide, or for any precursor on a layer. These are calculated steps on ideal slabs, and no forecast of whether or where a film grows, even where the methods agree. A rule that we built on such steps called 22 of 50 published cases of selective deposition rightly (44%), where always saying “no selectivity” gets 25."], "members": [{"member": "amorphous HfO₂ with 6.7 OH per nm²", "note": "benzotriazole → C₆H₄N₃* + H*, by N–H scission. ", "r²SCAN+rVV10": -1.49, "rev-vdW-DF2": -1.24, "optB88-vdW": -1.45, "HSE06-D3(BJ)": -1.53, "ωB97M-V": -1.44}, {"member": "amorphous SiO₂ with 4.1 OH per nm²", "note": "OH* + benzotriazole → C₆H₄N₃* + H₂O. In r²SCAN+rVV10 its products lie 0.28 eV above that top, which can matter more to its rate.", "r²SCAN+rVV10": -0.09, "rev-vdW-DF2": -0.09, "optB88-vdW": -0.25, "HSE06-D3(BJ)": -0.1, "ωB97M-V": 0.06}, {"member": "amorphous Si₃N₄ with 4.3 NH₂ and 4.3 NH per nm²", "note": "NH₂* + benzotriazole → C₆H₄N₃* + NH₃. Its saddle is very loose, or another motion's. Another reaction is quicker, but mostly turns back (benzotriazole → C₆H₄N₃* + H*, by N–H scission, opening one of the face's Si–N bonds).", "r²SCAN+rVV10": 0.09, "rev-vdW-DF2": 0.1, "optB88-vdW": -0.04, "HSE06-D3(BJ)": 0.09, "ωB97M-V": 0.08}, {"member": "bare Cu(111)", "note": "benzotriazole → C₆H₄N₃* + H*, by N–H scission.", "r²SCAN+rVV10": -0.33, "rev-vdW-DF2": 0.03, "optB88-vdW": -0.03}, {"member": "bare Mo(110)", "note": "benzotriazole → C₆H₅N₃*, with its ring open.", "r²SCAN+rVV10": -3.91, "rev-vdW-DF2": -3.59, "optB88-vdW": -3.4}, {"member": "bare Ru(0001)", "note": "benzotriazole → C₆H₅N₃*, with its ring open.", "r²SCAN+rVV10": -2.93, "rev-vdW-DF2": -2.57, "optB88-vdW": -2.34}, {"member": "bare TiN(100)", "note": "benzotriazole → C₆H₅N₃*, with its ring open.", "r²SCAN+rVV10": -1.38, "rev-vdW-DF2": -1.04, "optB88-vdW": -1.32}, {"member": "bare W(110)", "note": "benzotriazole → C₆H₅N₃*, with its ring open.", "r²SCAN+rVV10": -4.16, "rev-vdW-DF2": -3.66, "optB88-vdW": -3.37}, {"member": "methylated amorphous SiO₂ (a model of SiOCH), with 2.8 Si–CH₃ and 1.4 OH per nm²", "note": "OH* + benzotriazole → C₆H₄N₃* + H₂O.", "r²SCAN+rVV10": 0.43, "rev-vdW-DF2": 0.5, "optB88-vdW": 0.41, "HSE06-D3(BJ)": 0.48, "ωB97M-V": 0.56}]}, {"quantity": "the fastest reaction's barrier from the bound molecule, in eV", "methods_and_checks": ["Plane-wave PAW DFT on slabs in the DFT code. Learned potentials proposed the structures, r²SCAN+rVV10 converged them, and any other method is a single point on those. Energies have no zero-point terms. The fastest of the searched reactions is taken for each member, by transition-state theory at 250 °C and 10 Pa, so its sort can change along the series. No rate can exceed the gas's collisions with a site. A star marks what is bound to the surface, and an amorphous face is one small patch, whose sites may not be typical. A product can fall back until its by-product leaves, or until a further step uses it up, which is assumed to take a second. An H atom that splits off an arriving molecule on a metal is assumed not to return. This method's transition states missed our check against measurements: r²SCAN+rVV10 put 18 of 19, mostly of small molecules on silicon and metals, lower against the gas than experiments do, and was off by 0.38 eV on average (76% of their mean size, or 3.7 decades in a rate at 250 °C), and rev-vdW-DF2 by 0.30 eV (59%). A second check judged r²SCAN+rVV10's mean errors by pass marks that we fixed beforehand. Its measurements are mostly of small molecules, and its desorptions mostly of weakly bound ones, near 200 K. The 55 free-energy barriers to desorption from metals were 22% off, mostly too high, which passes, but is no better than guessing one value for all (rev-vdW-DF2 was 30% off, mostly too low, and misses). Without Au and Ag r²SCAN+rVV10's error is 32%, which would miss. The 31 on bare oxides and graphite were 18% off, which passes (rev-vdW-DF2 was 29% off, and misses). The 20 prefactors of desorption were 1.5 decades off, mostly too high, which only just passes, but is no better than guessing one value for all. The 16 free-energy barriers to a first reaction on metals were 26% off, mostly too low, which misses (rev-vdW-DF2 was 26% off, mostly too low, and misses). The 14 free-energy barriers to a layer's decomposition on metals were 51% off, mostly too high, which misses, and is no better than guessing one value for all (rev-vdW-DF2 was 50% off, and misses). The worst was four times too high, in a perfect layer that left its fragments no free site, and 3 more layers gave no value. The 10 chances that a precursor reacts at a collision were 4.2 decades off, too high in 8, which misses, and is no better than guessing one value for all (rev-vdW-DF2 was 4.0 decades off, too high in 8, and misses). About half of those references are our estimates from the dose that saturates a face, whereas the calculation is for its best site. The 12 chances that H₂ or CH₄ reacts at a collision with a metal were 1.6 decades off, too high in 12, which passes (rev-vdW-DF2 was 1.0 decades off, too high in 10, and passes). The 43 full layers' densities were 27% off, which misses. On metals the outcome was right for 42 of 43 molecules that react on heating, and 18 of 27 that leave whole, which misses. Another 5 of its slowest cases hadn't ended. No rate was checked for a precursor of Mo, Ru or Hf, on a native oxide, or for any precursor on a layer. These are calculated steps on ideal slabs, and no forecast of whether or where a film grows, even where the methods agree. A rule that we built on such steps called 22 of 50 published cases of selective deposition rightly (44%), where always saying “no selectivity” gets 25."], "members": [{"member": "amorphous HfO₂ with 6.7 OH per nm²", "note": "benzotriazole → C₆H₄N₃* + H*, by N–H scission. ", "r²SCAN+rVV10": 0.12, "rev-vdW-DF2": 0.16, "optB88-vdW": 0.17, "HSE06-D3(BJ)": 0.18, "ωB97M-V": 0.19}, {"member": "amorphous SiO₂ with 4.1 OH per nm²", "note": "OH* + benzotriazole → C₆H₄N₃* + H₂O. In r²SCAN+rVV10 its products lie 0.28 eV above that top, which can matter more to its rate.", "r²SCAN+rVV10": 1.35, "rev-vdW-DF2": 1.3, "optB88-vdW": 1.41, "HSE06-D3(BJ)": 1.45, "ωB97M-V": 1.49}, {"member": "amorphous Si₃N₄ with 4.3 NH₂ and 4.3 NH per nm²", "note": "NH₂* + benzotriazole → C₆H₄N₃* + NH₃. Its saddle is very loose, or another motion's. Another reaction is quicker, but mostly turns back (benzotriazole → C₆H₄N₃* + H*, by N–H scission, opening one of the face's Si–N bonds).", "r²SCAN+rVV10": 1.17, "rev-vdW-DF2": 1.13, "optB88-vdW": 1.16, "HSE06-D3(BJ)": 1.26, "ωB97M-V": 1.22}, {"member": "bare Cu(111)", "note": "benzotriazole → C₆H₄N₃* + H*, by N–H scission.", "r²SCAN+rVV10": 0.79, "rev-vdW-DF2": 0.82, "optB88-vdW": 0.85}, {"member": "bare Mo(110)", "note": "benzotriazole → C₆H₅N₃*, with its ring open.", "r²SCAN+rVV10": 0.17, "rev-vdW-DF2": 0.12, "optB88-vdW": 0.09}, {"member": "bare Ru(0001)", "note": "benzotriazole → C₆H₅N₃*, with its ring open.", "r²SCAN+rVV10": 0.22, "rev-vdW-DF2": 0.16, "optB88-vdW": 0.12}, {"member": "bare TiN(100)", "note": "benzotriazole → C₆H₅N₃*, with its ring open.", "r²SCAN+rVV10": 0.27, "rev-vdW-DF2": 0.26, "optB88-vdW": 0.21}, {"member": "bare W(110)", "note": "benzotriazole → C₆H₅N₃*, with its ring open.", "r²SCAN+rVV10": 0.13, "rev-vdW-DF2": 0.08, "optB88-vdW": 0.05}, {"member": "methylated amorphous SiO₂ (a model of SiOCH), with 2.8 Si–CH₃ and 1.4 OH per nm²", "note": "OH* + benzotriazole → C₆H₄N₃* + H₂O.", "r²SCAN+rVV10": 1.37, "rev-vdW-DF2": 1.4, "optB88-vdW": 1.46, "HSE06-D3(BJ)": 1.5, "ωB97M-V": 1.5}]}, {"quantity": "the fastest reaction's effective free-energy barrier G at 250 °C and 10 Pa, in eV, such that its rate for a site is (kT/h) exp(−G/kT)", "methods_and_checks": ["Plane-wave PAW DFT on slabs in the DFT code. Learned potentials proposed the structures, r²SCAN+rVV10 converged them, and any other method is a single point on those. Energies have no zero-point terms. The fastest of the searched reactions is taken for each member, by transition-state theory at 250 °C and 10 Pa, so its sort can change along the series. No rate can exceed the gas's collisions with a site. A star marks what is bound to the surface, and an amorphous face is one small patch, whose sites may not be typical. A product can fall back until its by-product leaves, or until a further step uses it up, which is assumed to take a second. An H atom that splits off an arriving molecule on a metal is assumed not to return. This method's transition states missed our check against measurements: r²SCAN+rVV10 put 18 of 19, mostly of small molecules on silicon and metals, lower against the gas than experiments do, and was off by 0.38 eV on average (76% of their mean size, or 3.7 decades in a rate at 250 °C), and rev-vdW-DF2 by 0.30 eV (59%). A second check judged r²SCAN+rVV10's mean errors by pass marks that we fixed beforehand. Its measurements are mostly of small molecules, and its desorptions mostly of weakly bound ones, near 200 K. The 55 free-energy barriers to desorption from metals were 22% off, mostly too high, which passes, but is no better than guessing one value for all (rev-vdW-DF2 was 30% off, mostly too low, and misses). Without Au and Ag r²SCAN+rVV10's error is 32%, which would miss. The 31 on bare oxides and graphite were 18% off, which passes (rev-vdW-DF2 was 29% off, and misses). The 20 prefactors of desorption were 1.5 decades off, mostly too high, which only just passes, but is no better than guessing one value for all. The 16 free-energy barriers to a first reaction on metals were 26% off, mostly too low, which misses (rev-vdW-DF2 was 26% off, mostly too low, and misses). The 14 free-energy barriers to a layer's decomposition on metals were 51% off, mostly too high, which misses, and is no better than guessing one value for all (rev-vdW-DF2 was 50% off, and misses). The worst was four times too high, in a perfect layer that left its fragments no free site, and 3 more layers gave no value. The 10 chances that a precursor reacts at a collision were 4.2 decades off, too high in 8, which misses, and is no better than guessing one value for all (rev-vdW-DF2 was 4.0 decades off, too high in 8, and misses). About half of those references are our estimates from the dose that saturates a face, whereas the calculation is for its best site. The 12 chances that H₂ or CH₄ reacts at a collision with a metal were 1.6 decades off, too high in 12, which passes (rev-vdW-DF2 was 1.0 decades off, too high in 10, and passes). The 43 full layers' densities were 27% off, which misses. On metals the outcome was right for 42 of 43 molecules that react on heating, and 18 of 27 that leave whole, which misses. Another 5 of its slowest cases hadn't ended. No rate was checked for a precursor of Mo, Ru or Hf, on a native oxide, or for any precursor on a layer. These are calculated steps on ideal slabs, and no forecast of whether or where a film grows, even where the methods agree. A rule that we built on such steps called 22 of 50 published cases of selective deposition rightly (44%), where always saying “no selectivity” gets 25."], "members": [{"member": "amorphous HfO₂ with 6.7 OH per nm²", "note": "benzotriazole → C₆H₄N₃* + H*, by N–H scission. No value is given, since a reaction is crossed far faster than any lasts, so that the rate would rest on what happens next."}, {"member": "amorphous SiO₂ with 4.1 OH per nm²", "note": "OH* + benzotriazole → C₆H₄N₃* + H₂O. In r²SCAN+rVV10 its products lie 0.28 eV above that top, which can matter more to its rate. In r²SCAN+rVV10 that rate is 10^-1.1 s⁻¹.", "r²SCAN+rVV10": 1.47, "rev-vdW-DF2": 1.47, "optB88-vdW": 1.38, "HSE06-D3(BJ)": 1.47, "ωB97M-V": 1.62}, {"member": "amorphous Si₃N₄ with 4.3 NH₂ and 4.3 NH per nm²", "note": "NH₂* + benzotriazole → C₆H₄N₃* + NH₃. Its saddle is very loose, or another motion's. Another reaction is quicker, but mostly turns back (benzotriazole → C₆H₄N₃* + H*, by N–H scission, opening one of the face's Si–N bonds). In r²SCAN+rVV10 that rate is 10^-1.8 s⁻¹.", "r²SCAN+rVV10": 1.54, "rev-vdW-DF2": 1.56, "optB88-vdW": 1.42, "HSE06-D3(BJ)": 1.55, "ωB97M-V": 1.54}, {"member": "bare Cu(111)", "note": "benzotriazole → C₆H₄N₃* + H*, by N–H scission. In r²SCAN+rVV10 that rate is 10^3.9 s⁻¹. By r²SCAN+rVV10 at 250 °C its H could return within a second, so its rate holds only if that H is carried off.", "r²SCAN+rVV10": 0.95, "rev-vdW-DF2": 1.29, "optB88-vdW": 1.23}, {"member": "bare Mo(110)", "note": "benzotriazole → C₆H₅N₃*, with its ring open. In r²SCAN+rVV10 that rate is 10^4.3 s⁻¹. Even unreacted, the molecule stays bound for over a second.", "r²SCAN+rVV10": 0.9, "rev-vdW-DF2": 0.9, "optB88-vdW": 0.9}, {"member": "bare Ru(0001)", "note": "benzotriazole → C₆H₅N₃*, with its ring open. In r²SCAN+rVV10 that rate is 10^4.3 s⁻¹. Even unreacted, the molecule stays bound for over a second.", "r²SCAN+rVV10": 0.9, "rev-vdW-DF2": 0.9, "optB88-vdW": 0.9}, {"member": "bare TiN(100)", "note": "benzotriazole → C₆H₅N₃*, with its ring open. In r²SCAN+rVV10 that rate is 10^4.3 s⁻¹.", "r²SCAN+rVV10": 0.91, "rev-vdW-DF2": 1.13, "optB88-vdW": 0.92}, {"member": "bare W(110)", "note": "benzotriazole → C₆H₅N₃*, with its ring open. In r²SCAN+rVV10 that rate is 10^4.3 s⁻¹. Even unreacted, the molecule stays bound for over a second.", "r²SCAN+rVV10": 0.9, "rev-vdW-DF2": 0.9, "optB88-vdW": 0.9}, {"member": "methylated amorphous SiO₂ (a model of SiOCH), with 2.8 Si–CH₃ and 1.4 OH per nm²", "note": "OH* + benzotriazole → C₆H₄N₃* + H₂O. In r²SCAN+rVV10 that rate is 10^-6.4 s⁻¹.", "r²SCAN+rVV10": 2.01, "rev-vdW-DF2": 2.08, "optB88-vdW": 1.99, "HSE06-D3(BJ)": 2.06, "ωB97M-V": 2.14}]}]}